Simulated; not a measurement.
{"formula": "CsYBe2Cl8", "space_group": "R-3", "property": "refractive index and optical absorption", "method": {"name": "r²SCAN+rVV10 by independent particles, moved to HSE06's gap, without excitons, local fields, phonons or spin–orbit coupling", "program": "dft", "known_error": "In our tests on 54 crystals with direct gaps over 1.2 eV, it missed the refractive index measured below the gap by 3% on average, while Abbe numbers were about a quarter too high, and absorption near the edge was often only half the measured."}, "notes": ["The onsets rest on HSE06's gap, which is too narrow in such halides, and leave out excitons, which lower a real edge and so take back part of that error. In our tests on five, that gap lay from 1.5 eV under the measured edge of absorption to 0.3 above it.", "Coordinates of k are in the reciprocal axes of the conventional cell.", "The remaining notes are on the crystal's structure and ground state.", "The gap of a halide in r²SCAN+rVV10 is typically 25 to 35% too narrow, by our tests."], "caution": "Some of these results are doubtful; see the notes after them.", "structure": {"cell": {"a": 6.188, "c": 27.311}, "sites": [["Cs", "3a", 0, 0, 0], ["Y", "3b", 0, 0, 0.5], ["Be", "6c", 0, 0, 0.2502], ["Cl", "6c", 0, 0, 0.3209], ["Cl", "18f", -0.0051, 0.3102, 0.2231]], "relaxed_in": "r²SCAN+rVV10", "starting_structure": "a calculated one from the Alexandria database"}, "values": {"refractive_index_at_long_wavelengths": 1.73, "electronic_permittivity": 2.98, "refractive_index_at_589_nm": 1.75, "birefringence_at_long_wavelengths": 0.004, "birefringence_at_589_nm": 0.005, "abbe_number": 45, "onset_of_direct_absorption_at_1_per_μm_eV": 5.45, "onset_above_band_gap_eV": 0.07, "onset_of_direct_absorption_at_10_per_μm_eV": 6.07, "direct_absorption_at_589_nm_per_μm": 0, "efficiency_of_an_ideal_solar_cell_0.5_μm_thick_by_direct_absorption_percent": 0.0}, "ground_state": {"method": "r²SCAN+rVV10", "program": "dft", "energy_above_hull_meV_per_atom": 28, "magnetic_order": "none"}, "notes_on_the_results": {"notes": ["Every transition is moved up by 0.95 eV, which makes the least direct gap 5.45 eV, as in HSE06. The band gap in HSE06 is 5.38 eV, and without phonons nothing is absorbed between the two.", "The transition across r²SCAN+rVV10's least direct gap, at a point near k = (0.62, −0.33, 0.17), is weak: its Kane energy 2|p|²/m is 0.01 eV, as a mean over polarisations (0.01 across c and 0.00 along c). The first transition at that point whose mean Kane energy is 1 eV or more lies 1.62 eV higher.", "The polarisations' onsets lie close together: their spread, from where one reaches 1 per μm to where all do, is 0.02 eV.", "Up to 12 eV, the mean ε₂, smoothed by 0.1 eV, has peaks of 2.2 at 6.8 eV, 3.6 at 8.9 eV and 4.7 at 10.6 eV.", "Spin–orbit coupling, which is left out, narrows the band gap by 0.06 eV, and may move the onsets by as much.", "The remaining notes are on the crystal's structure and ground state.", "The crystal's relaxation moved far from the starting structure."]}, "run_times": {"this_property": ["HSE06 single point with band energies (12 atoms, 25 k-points, bands at 6 k-points): 21 s on 16 vCPUs (Intel Xeon).", "r²SCAN+rVV10 single point with independent-particle optics (12 atoms, 64 k-points, 101 bands, k·p interpolation between the k-points): 56 s on 4 vCPUs (Intel Xeon).", "r²SCAN+rVV10 single point with independent-particle optics (12 atoms, 64 k-points, 1 k-point for the optics, 33 empty bands): 29 s on 4 vCPUs (Intel Xeon).", "Together these used 11 vCPU-minutes."]}}